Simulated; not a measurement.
{"formula": "RbKCl2F2", "space_group": "I4mm", "property": "band gap", "method": {"name": "HSE06, without phonons or spin–orbit coupling, but for the values that name the coupling", "program": "dft"}, "notes": ["Coordinates of k are in the reciprocal axes of the conventional cell."], "values": {"band_gap_eV": 4.48, "gap_type": "indirect", "valence_top_at": "zone-boundary point k = (0.5, 0, 0.5)", "conduction_bottom_at": "zone-boundary point k = (0, 0, 1)", "least_direct_gap_eV": 4.56, "least_direct_gap_at": "zone-boundary point k = (0, 0, 1)", "band_gap_with_spin_orbit_eV": 4.48}, "structure": {"cell": {"a": 3.879, "c": 18.637}, "sites": [["Rb", "2a", 0, 0, 0], ["K", "2a", 0, 0, 0.3398], ["Cl", "2a", 0, 0, 0.6141], ["Cl", "2a", 0, 0, 0.7262], ["F", "2a", 0, 0, 0.478], ["F", "2a", 0, 0, 0.8504]], "relaxed_in": "r²SCAN", "starting_structure": "a calculated one from the Open Quantum Materials Database"}, "ground_state": {"method": "r²SCAN", "program": "dft", "energy_above_hull_meV_per_atom": 5, "band_gap_eV": 3.26, "magnetic_order": "none"}, "notes_on_the_results": {"notes": ["Spin–orbit coupling doesn't change the gap in r²SCAN on this structure, and so is taken not to change HSE06's."], "on_the_method": {"known_error": "In our tests on ten ionic halides to which it gave 4 to 6 eV, HSE06 was 1.1 to 2.6 eV narrower than the measured band gap."}}, "run_times": {"this_property": ["HSE06 single point with band energies (6 atoms, 49 k-points, bands at 4 k-points): 7 s on 16 vCPUs (AMD EPYC).", "r²SCAN+SOC single point with band energies (6 atoms, 72 k-points, with a search for the band edges over many further k-points): 9 s on 16 vCPUs (AMD EPYC).", "Together these used 4.3 vCPU-minutes.", "Of these, the runs added for a study of the band edges with spin–orbit coupling (methods run: r²SCAN+SOC) used 2.4 vCPU-minutes.", "A calculation may also rest on runs that weren't added for it."]}}